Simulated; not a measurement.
{"formula": "K2Te3", "space_group": "Pnma", "property": "point defect", "of": {"defect": "Se on Te's site", "site": ["Te", "4c", 0.0169, 0.25, 0.696]}, "method": {"name": "r²SCAN+rVV10 supercell at one k-point, searched from several starting structures in PBEsol, corrected for its size, and set against HSE06's band edges", "program": "VASP 6.6.1, with our DFT code for the band edges and the permittivity, and pydefect 0.10.1 for the correction"}, "notes": ["Charges from +2 to −2 were calculated, in a supercell of 60 atoms whose images lie 10.1 Å apart. There, at one mean-value k-point, away from Γ, VASP relaxed 18 defect structures with PBEsol, and then, with r²SCAN+rVV10, the best at each charge that the defect held. A relaxation stops, often at its first step in the second functional, once it is predicted to gain under 4 meV more in the first or 8 meV in the second, and that gain is counted. One that runs out of steps may have up to 50 meV left. The size correction (after Kumagai and Oba) uses a static permittivity of 5 to 20 by axis. Of three sites it is on the one that is lowest at a charge of 0, by 0.00 and 0.23 eV in PBEsol. Its other charges were started only there, and on another site its levels may differ.", "The remaining notes are on the crystal's structure and ground state.", "Without spin–orbit coupling, a narrow gap in r²SCAN+rVV10 of a compound of Sb, Te, Hg or Tl can be too wide as well as too narrow."], "caution": "Some of these results are doubtful; see the notes after them.", "structure": {"cell": {"a": 15.983, "b": 10.077, "c": 4.569}, "sites": [["K", "8d", 0.1232, 0.0296, 0.2199], ["Te", "4c", 0.0169, 0.25, 0.696], ["Te", "4c", 0.2392, 0.25, 0.7915], ["Te", "4c", 0.3767, 0.25, 0.1882]], "relaxed_in": "r²SCAN+rVV10", "starting_structure": "a measured one from the Crystallography Open Database"}, "values": {"host_band_gap_eV": 1.26, "stable_charges": [0], "transition_levels": [], "formation_energy_with_fermi_level_at_valence_band_top_eV": {"0": 0.1, "-1": 1.57}, "formation_energy_with_fermi_level_in_mid_gap_eV": 0.1, "growth_for_these_energies": {"favours_the_defect": "most", "chemical_potentials_from_elements_at_0_K_eV": {"Se": -0.32, "Te": -0.02}, "in_equilibrium_with": ["solid K₂TeSe₂ from our own calculations"]}}, "ground_state": {"method": "r²SCAN+rVV10", "program": "our DFT code", "energy_above_hull_meV_per_atom": 0, "magnetic_order": "none"}, "notes_on_the_results": {"notes": ["Aligned by the mean electrostatic potential, HSE06's valence-band top lies 0.29 eV below r²SCAN+rVV10's, and its conduction-band bottom 0.17 eV above r²SCAN+rVV10's, whose gap is 0.80 eV with the supercell's settings. These values leave out spin–orbit coupling, which narrows the ground state's gap by 0.02 eV. Unless it is said below, a deep level stays put while those edges move, so its depth changes by that edge's shift.", "The defect is neutral at every Fermi level, with no level in the gap. No negative state was found to be stable in the gap (though the crossing (0/−1) lies only 0.21 eV inside the conduction band).", "At a charge of 0, it has 1 Te at 2.63 Å, where Te had 1 Te at 2.85 Å.", "At a charge of −2 it or the atoms near it can rearrange, but the best such structure that was found misses being stable by 0.48 eV where it comes nearest: it has 1 Te at 2.63 Å, where Te had 1 Te at 2.85 Å, and lies 0.4 Å off the site.", "These numbers aren't settled, and are only for information. With the Fermi level at the valence-band top, the formation energy came out at 3.11 eV at a charge of −2.", "At a charge of −1, where it isn't stable, the last carriers may be the band's own, which only so small a cell holds near the defect. An electron that might trap itself beside it wasn't sought. Only the nearest neighbours are listed, so longer bonds may be left out.", "The remaining notes are on the crystal's structure and ground state.", "Learned potentials relaxed some other structures of this formula and put them higher, and DFT didn't calculate them, so one may still be lower."], "on_the_method": {"known_error": "This sort of defect wasn't checked systematically, but donors' levels deeper than 0.1 eV were 0.4 eV from measured ones on average, and anion vacancies' 0.6 eV; formation energies were 0.5 eV off for Schottky and Frenkel pairs, nearly all in halides, and a like calculation of neutral oxygen vacancies was 0.8 eV off."}}, "run_times": {"this_property": ["Our DFT code, r²SCAN single point, 2 runs (20 atoms): 26 s (60 k-points) and 32 s (16 k-points) on 4 vCPUs.", "Our DFT code, r²SCAN single point with band energies, 2 runs (20 atoms, 36 k-points): 34 s (bands at 26 k-points) and 93 s (bands at 73 k-points) on 4 vCPUs (Intel Xeon 6975P-C).", "Our DFT code, HSE06 single point with band energies (20 atoms, 20 k-points, bands at 4 k-points): 6.3 min on 32 vCPUs (Intel Xeon).", "Our DFT code, r²SCAN single point with band energies (20 atoms, 32 k-points, bands at 4 k-points): 49 s on 4 vCPUs (Intel Xeon Platinum 8488C).", "Our DFT code, r²SCAN DFPT Γ-point phonons, permittivity and Born charges with their ground state (20 atoms, 36 k-points, 312-point k-mesh for the density and further k-points of its own for the field's response): 23 s on one H100 GPU.", "pydefect, finite-size charge corrections, 17 runs: 2 to 4 s each on 4 vCPUs (AMD EPYC), summing to 52 s.", "Its runs, timed or not, include those on the perfect crystal, and any on an element, but not those behind its hull of competing phases."]}}